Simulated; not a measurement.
{"formula": "FrTl2Cl3", "space_group": "I4/mmm", "property": "effective masses", "method": {"name": "r²SCAN+rVV10 without spin–orbit coupling or phonons, as the bare bands' conductivity masses, averaged over each edge's carriers at 300 K", "program": "The DFT code and BoltzTraP2 26.3.1", "known_error": "Without spin–orbit coupling, masses in compounds of Tl, Pb, Bi, Po or At can be far off, and in our tests on two lead chalcogenides were about four times the measured ones or more."}, "notes": ["A carrier's mass is the harmonic mean over directions.", "The distance to the next band is the least at one k-point, among the states within 0.1 eV of the edge.", "Spin–orbit coupling on its heavy atoms can change the masses markedly.", "Coordinates of k are in the reciprocal axes of the conventional cell.", "The remaining notes are on the crystal's structure and ground state.", "Nearly all the compounds of Fr from which the hull is built are copies of like elements' compounds, so a missing competing phase is likelier than usual.", "Without spin–orbit coupling, the gap in r²SCAN+rVV10 of a halide of Tl or Pb is typically about 10% too narrow.", "With spin–orbit coupling a gap in r²SCAN+rVV10 is usually too narrow, so it needn't be nearer the real one than the gap without."], "values": {"electron_mass_mₑ": 0.59, "electron_masses_by_direction_mₑ": {"in the ab plane": 0.4, "along c": 29}, "electron_density_of_states_mass_mₑ": 2.4, "effective_density_of_conduction_states_at_300_K_per_cm3": 9.3e+19, "conduction_bottom_at": "near k = (0.49, 0, 0)", "distance_to_the_next_conduction_band_eV": 0.0, "hole_mass_mₑ": 0.96, "hole_masses_by_direction_mₑ": {"in the ab plane": 0.75, "along c": 2.2}, "hole_density_of_states_mass_mₑ": 2.2, "effective_density_of_valence_states_at_300_K_per_cm3": 8e+19, "valence_top_at": "near k = (0.49, 0, 0)", "distance_to_the_next_valence_band_eV": 0.29}, "structure": {"cell": {"a": 4.709, "c": 19.693}, "sites": [["Fr", "2a", 0, 0, 0], ["Tl", "4e", 0, 0, 0.3314], ["Cl", "2b", 0, 0, 0.5], ["Cl", "4e", 0, 0, 0.1774]], "relaxed_in": "r²SCAN+rVV10", "starting_structure": "a guess, made by putting other elements into another crystal's structure, with its cell estimated from like compounds, by learned potentials and a fit to DFT's volumes"}, "ground_state": {"method": "r²SCAN+rVV10", "program": "dft", "energy_above_hull_meV_per_atom": 72, "magnetic_order": "none"}, "run_times": {"this_property": ["r²SCAN+rVV10 single point with band energies (6 atoms, 75 k-points, bands at 30 k-points): 20 s on 4 vCPUs (Intel Xeon).", "r²SCAN+rVV10 single point with band energies, 5 runs (6 atoms, 75 k-points): from 5 s (bands at 128 k-points) to 20 s (bands at 320 k-points) on 16 vCPUs, summing to 72 s.", "BoltzTraP2, band interpolation and Boltzmann transport (6 atoms, 4 bands, 536 irreducible k-points): 13 s on 4 vCPUs (AMD EPYC).", "Together these used 21 vCPU-minutes."]}}